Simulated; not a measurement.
{"formula": "CsIn2PuCl6", "space_group": "P1", "property": "relaxed structure and formation energy", "method": {"name": "r²SCAN+rVV10", "program": "dft", "known_error": "On compounds of Pa to Cm in our tests, with or without rVV10, it missed over 50 measured formation enthalpies by 0.07 to 0.08 eV per atom and 147 volumes by 2.2% on average."}, "notes": ["A learned potential took the relaxation's first steps, and DFT finished it. No distortion of lower symmetry was looked for, except any that an order of spins or orbitals brings, so the crystal may be unstable against one.", "The values with spin–orbit coupling rest on a further run, with no atom moved and the spins started along c. All the others leave it out. With Pa to Cm we haven't tested the coupling's effect on the formation energy against measurement, and it can differ much between functionals and between programs.", "The hull is built from a list of measured and predicted phases of these elements, in the same method. Most of those were relaxed by a learned potential and then loosely by DFT, which in a few left the potential's cell as it was.", "In our tests the cohesive energies of Th to Cm missed by up to 1 eV per atom.", "The density takes Pu's mass number as 244.", "A label such as In1 counts that element's sites, in the structure's order.", "The formation energy is relative to bcc Cs, fcc In, distorted δ-Pu (not its usual form, antiferromagnetic in r²SCAN+rVV10, unlike the real metal) and Cl₂ molecules.", "Our list of phases has no other structure of this formula, so none was compared.", "A partly filled 5f shell has several states in r²SCAN, and a calculation can end in one that is up to 0.1 eV per atom above the lowest, with another gap and another ranking of the magnetic orders. An order of the 5f electrons can distort a crystal far more here than it really does: in our tests it strained a cubic one by 3.5%.", "The moments on plutonium are the spins alone, without the orbital moment, which opposes the spin and is usually as large or larger. The real moments on plutonium, and their order, may be quite different, or they may vanish. With five 5f electrons plutonium's real moment is about 1 μB at most, and with six it is zero, so a larger spin here doesn't mean a larger real moment.", "Plutonium has no stable isotope, so this crystal is radioactive.", "With spin–orbit coupling a gap in r²SCAN+rVV10 is usually too narrow, so it needn't be nearer the real one than the gap without.", "r²SCAN+rVV10 can choose the wrong magnetic order, or give one to a crystal that really has none."], "caution": "Some of these results are doubtful; see the notes after them.", "structure": {"cell": {"a": 6.977, "b": 7.03, "c": 8.448, "alpha": 66.47, "beta": 68.85, "gamma": 60.32}, "sites": [["Cs", "1a", 0, 0, 0], ["In", "1a", 0.2852, 0.248, 0.2228], ["In", "1a", 0.8615, 0.6858, 0.7246], ["Pu", "1a", 0.5982, 0.3731, 0.5175], ["Cl", "1a", 0.0282, 0.1358, 0.5689], ["Cl", "1a", 0.2434, 0.5936, 0.3548], ["Cl", "1a", 0.4915, 0.5899, 0.7652], ["Cl", "1a", 0.5057, 0.0706, 0.8321], ["Cl", "1a", 0.6803, 0.0123, 0.4129], ["Cl", "1a", 0.8055, 0.5559, 0.1927]], "relaxed_in": "r²SCAN+rVV10", "before_relaxation": {"source": "a calculated one from the Alexandria database", "space_group": "R3", "cell": {"a": 7.974, "c": 20.874}, "sites": [["Cs", "3a", 0, 0, 0], ["In", "3a", 0, 0, 0.2059], ["In", "3a", 0, 0, 0.7169], ["Pu", "3a", 0, 0, 0.5166], ["Cl", "9b", 0.0599, 0.3632, 0.1146], ["Cl", "9b", 0.089, 0.6984, 0.2702]]}}, "values": {"formation_energy_eV_per_atom": -1.836, "energy_above_hull_meV_per_atom": 76, "cohesive_energy_eV_per_atom": 3.6, "band_gap_eV": 1.0, "gap_is_direct": true, "least_direct_gap_eV": 1.0, "density_g_per_cm3": 4.21, "volume_Å3_per_atom": 32.31, "magnetic_order": "ferromagnetic", "kind_of_order_is_decided_in_this_method": false, "net_moment_μB_per_formula_unit": 5.0, "formation_energy_with_spin_orbit_eV_per_atom": -1.82, "band_gap_with_spin_orbit_eV": 0.86, "dimensions_of_bonding": 3, "is_polar": true, "nearest_neighbours_Å": {"Pu–Cl": 2.72, "In–Cl": 2.83, "Cs–Cl": 3.33}, "neighbours": {"Cs": "9 Cl at 3.33 to 4.24 Å and 5 In at 4.20 to 4.45 Å", "In1": "4 Cl at 2.86 to 3.08 Å [InCl₄, all to one side, with angles of 75 to 152°; 1 more Cl at 3.54 Å]", "In2": "4 Cl (3 at 2.83 to 2.92 and 1 at 3.34 Å) [InCl₄, all to one side, with angles of 69 to 136°; 2 more Cl at 3.51 to 3.60 Å]", "Pu": "6 Cl at 2.72 to 2.76 Å", "Cl1": "1 Pu at 2.72 Å, 1 In at 2.86 Å and 1 Cs at 3.33 Å", "Cl2": "1 Pu at 2.72 Å, 2 In at 2.91 and 3.34 Å and 1 Cs at 3.47 Å", "Cl3, Cl4 and Cl6": "1 Pu at 2.73 to 2.76 Å, 1 In at 2.83 to 2.99 Å and 2 Cs (1 at 3.50 to 3.72 and 1 at 3.93 to 4.24 Å)", "Cl5": "1 Pu at 2.74 Å, 2 In at 2.92 and 3.08 Å and 1 Cs at 3.40 Å"}, "lowest_mixture_of_other_formulas": [{"formula": "Cs3In2Cl9", "space_group": "R-3c", "share_of_atoms": 0.467, "formation_energy_eV_per_atom": -1.942, "structure_is_from": "the Materials Project"}, {"formula": "PuCl3", "space_group": "P6_3/m", "share_of_atoms": 0.4, "formation_energy_eV_per_atom": -2.514, "structure_is_from": "the Materials Project"}, {"formula": "In", "share_of_atoms": 0.133}], "energy_above_that_mixture_meV_per_atom": 76}, "notes_on_the_results": {"notes": ["The crystal's relaxation began in space group R3 with 10 atoms in the primitive cell, and didn't keep that symmetry.", "Through its 4 Cl, In1 shares edges with 2 Pu, and corners with 2 In (In–Cl–In 117 to 147°). Through its 4 Cl, In2 shares an edge with 1 Pu, and corners with 2 In (In–Cl–In 117 to 147°) and 2 Pu. Through its 6 Cl, Pu shares edges with 3 In, and corners with 2 In. That count leaves out Cs.", "The magnetic order is undecided, since the lowest states are too close to rank with confidence.", "The band gap is direct, at the zone-boundary point k = (0.5, 0.5, 0.5). Both edges of the gap belong to the majority spin. The valence bands are as high at the zone-boundary point k = (0, 0, 0.5), to within 0.01 eV. r²SCAN puts the filled 5f levels of plutonium too high and the empty ones too low, so the real gap may be much wider than r²SCAN's, as it was by 1.5 to 2 eV in our tests of three dioxides. Here k is in the reciprocal axes of the conventional cell."]}, "run_times": {"relaxation_and_ground_state": ["The learned potential PET-OMat, first guess at the structure, which DFT may not use (10 atoms): 5 s on 4 vCPUs (AMD EPYC).", "r²SCAN+rVV10 single point, 4 runs (10 atoms, spin-polarised): from 21 s (4×4×4 k-mesh, light settings) to 92 s (3×3×3 k-mesh) on 4 vCPUs (AMD EPYC), summing to 4.0 min.", "r²SCAN+rVV10 single point, 14 runs (spin-polarised): from 14 s (20 atoms, 32 k-points, light settings) to 19 min (20 atoms, 72 k-points) on 16 vCPUs, summing to 41 min.", "r²SCAN+rVV10 relaxation, 5 runs (spin-polarised): from 38 s (10 atoms, 128 k-points, 2 steps) to 13 min (20 atoms, 64 k-points, 2 steps) on 16 vCPUs, summing to 24 min.", "r²SCAN+rVV10 relaxation, 2 runs (20 atoms, spin-polarised): 4.3 min (24 k-points, 2 steps) and 1.8 h (64 k-points, 28 steps) on 32 vCPUs (Intel Xeon).", "r²SCAN+rVV10 relaxation, with its SCF unconverged, 2 runs (20 atoms, spin-polarised): 7.5 min (24 k-points) and 19 min (64 k-points) on 16 vCPUs (Intel Xeon).", "r²SCAN+rVV10 relaxation, unconverged (20 atoms, 18 k-points, spin-polarised, 30 steps): 64 min on 16 vCPUs (Intel Xeon).", "r²SCAN+rVV10 single point with band energies, 3 runs (10 atoms, spin-polarised): from 2.4 min (3×3×3 k-mesh, bands at 18 k-points) to 6.1 min (144 k-points, bands at 67 k-points) on 16 vCPUs (Intel Xeon), summing to 12 min.", "r²SCAN+rVV10+SOC single point with band energies, 2 runs (10 atoms, 3×3×3 k-mesh): 5.2 min (bands at 18 k-points) and 23 min (with a search for the band edges over many further k-points) on 16 vCPUs (Intel Xeon).", "Together these used 114 vCPU-hours."]}}